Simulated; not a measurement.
{"formula": "KBH4", "space_group": "R-3m", "property": "spin–orbit splittings at the band edges", "method": {"name": "r²SCAN with spin–orbit coupling", "program": "dft", "known_error": "In our tests on 11 semiconductors with no atom heavier than tellurium, r²SCAN's split-off energies were typically 5% under the measured ones (in Carrier and Wei, arXiv:cond-mat/0403409), while its gaps are usually too narrow, and its spin splittings have had only one test against measurement (Sakano et al., arXiv:1205.3005)."}, "notes": ["The bands, and so the gap, were made self-consistent with spin–orbit coupling, with no atom moved.", "The crystal has an inversion, which with time reversal keeps every level twofold, so no band's spins are split.", "Coordinates of k are in the reciprocal axes of the conventional cell.", "The remaining notes are on the crystal's structure and ground state.", "The gap in r²SCAN is typically 20 to 30% too narrow, by our tests."], "structure": {"cell": {"a": 4.725, "c": 22.256}, "sites": [["K", "3a", 0, 0, 0], ["K", "3b", 0, 0, 0.5], ["B", "6c", 0, 0, 0.2487], ["H", "6c", 0, 0, 0.1937], ["H", "18h", 0.1407, 0.8593, 0.2672]], "relaxed_in": "r²SCAN", "starting_structure": "a calculated one from the Alexandria database"}, "values": {"r²SCAN_gap_without_the_coupling_eV": 6.52, "r²SCAN_gap_with_the_coupling_eV": 6.52, "valence_top_at": "Γ", "conduction_bottom_at": "zone-boundary point k = (0, 0.5, 1)", "valence_spin_splitting_meV": 0, "valence_spin_splitting_coefficient_α_eV_Å": 0, "conduction_spin_splitting_meV": 0, "conduction_spin_splitting_coefficient_α_eV_Å": 0}, "ground_state": {"method": "r²SCAN", "program": "dft", "energy_above_hull_meV_per_atom": 0, "magnetic_order": "none"}, "notes_on_the_results": {"notes": ["Without the coupling, the valence edge at Γ has three levels within 65 meV. With it, the second pair of levels there lies 2.5 meV lower than the first, and the third 67 meV lower. The closest fit to one threefold level has a split-off energy of 3.9 meV. That doesn't count as a value, since unrelated levels can fit so small an energy by chance.", "Without the coupling, the conduction edge isn't a threefold level that lies clear of the other bands, so it gets no split-off energy."]}, "run_times": {"this_property": ["r²SCAN+SOC single point with band energies (12 atoms, 64 k-points, with a search for the band edges over many further k-points): 8 s on 16 vCPUs (Intel Xeon)."]}}